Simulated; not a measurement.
{"formula": "NaBS2", "space_group": "R-3c", "property": "point defect", "of": {"defect": "Be on B's site"}, "method": {"name": "r²SCAN supercell at one k-point, searched from several starting structures in PBEsol, corrected for its size, and set against HSE06's band edges", "program": "VASP 6.6.1, with our DFT code for the band edges and the permittivity, and pydefect 0.10.1 for the correction", "known_error": "Twenty-four acceptors' levels were 0.26 eV from measured ones on average, and mostly too deep, and localised holes were up to 0.8 eV too deep; formation energies were 0.5 eV off for Schottky and Frenkel pairs, nearly all in halides, and a like calculation of neutral oxygen vacancies was 0.8 eV off."}, "notes": ["Charges from +1 to −1 were calculated, in a supercell of 48 atoms whose images lie 10.0 Å apart. There, at one mean-value k-point, away from Γ, VASP relaxed ten defect structures with PBEsol, and then, with r²SCAN, the best at each charge that the defect held. A relaxation stops, often at its first step in the second functional, once it is predicted to gain under 4 meV more in the first or 8 meV in the second, and that gain is counted. One that runs out of steps may have up to 50 meV left. The size correction (after Kumagai and Oba) uses a static permittivity of 7.4 to 9.5 by axis.", "The remaining notes are on the crystal's structure and ground state.", "The gap in r²SCAN is typically 20 to 30% too narrow, by our tests."], "caution": "Some of these results are doubtful; see the notes after them.", "structure": {"cell": {"a": 15.09, "c": 7.475}, "sites": [["Na", "18e", 0.4624, 0, 0.25], ["B", "18e", 0.1182, 0, 0.25], ["S", "18e", 0.2354, 0, 0.25], ["S", "18e", 0.8764, 0, 0.25]], "relaxed_in": "r²SCAN", "starting_structure": "a measured one from the Crystallography Open Database"}, "values": {"host_band_gap_eV": 3.5, "stable_charges": [1, 0, -1], "transition_levels": [{"charges": "+1/0", "above_valence_band_eV": null, "below_conduction_band_eV": null}, {"charges": "0/-1", "above_valence_band_eV": 0.9, "below_conduction_band_eV": 2.59, "kind": "hole localised at the defect"}], "formation_energy_with_fermi_level_at_valence_band_top_eV": {"+1": 0.63, "0": 1.16, "-1": 2.06}, "formation_energy_with_fermi_level_in_mid_gap_eV": 0.31, "growth_for_these_energies": {"favours_the_defect": "most", "chemical_potentials_from_elements_at_0_K_eV": {"Be": -2.38, "B": -1.42}, "in_equilibrium_with": ["solid Na₃BS₃ from the Materials Project", "solid Na₃B₅S₉ from the Materials Project", "solid BeS from the Materials Project", "solid Na₂B₂S₅ from the Materials Project"]}, "unpaired_electrons": {"+1": 0, "0": 1, "-1": 0}, "capture_of_a_carrier": {"charge_before": 0, "captures": "electron", "zero_phonon_line_eV": 2.59, "relaxation_energy_eV": 0.66, "mean_phonon_energy_meV": 43, "huang_rhys_factor": 15.3, "classical_barrier_to_nonradiative_capture_eV": 1.42, "emission_peak_if_radiative_eV": 1.93, "emission_width_at_300_K_eV": 0.48}}, "ground_state": {"method": "r²SCAN", "program": "our DFT code", "energy_above_hull_meV_per_atom": 3, "magnetic_order": "none"}, "notes_on_the_results": {"notes": ["Aligned by the mean electrostatic potential, HSE06's valence-band top lies 0.42 eV below r²SCAN's, and its conduction-band bottom 0.21 eV above r²SCAN's, whose gap is 2.87 eV with the supercell's settings. Unless it is said below, a deep level stays put while those edges move, so its depth changes by that edge's shift.", "The level (+1/0) isn't settled, since if the localised hole comes out too deep, it comes out too near the valence band. The crossing (+1/−1) doesn't depend on that, and lies 0.72 eV above the valence-band top. At the level (0/−1) the hole is localised on a single S (one with 1 Be and 5 Na neighbours). Its energy is taken from the orbital that it empties, in the distorted cell with that orbital filled, since r²SCAN would spread it out, and moves with the valence-band top from r²SCAN to HSE06.", "At a charge of −1, it has 3 S at 1.94 to 2.00 Å, where B had 3 S at 1.77 to 1.83 Å. At a charge of +1, it has 4 S at 2.04 to 2.27 Å, where B had 3 S at 1.77 to 1.83 Å, and lies 1.2 Å off the site, and one S atom has moved 1.2 Å away from the defect's site, and two S have formed a bond of 2.11 Å. At a charge of 0 the defect has the localised hole. 63% of its orbital is on one S, with 17% in all on two more S nearby. The first S's bond to Be, of 1.94 Å, lengthens by 0.05 Å, and its 5 bonds to Na, of 2.85 to 2.91 Å, lengthen by between 0.12 and 0.37 Å.", "These energies put the crystal 3 meV per atom above its competing phases of other formulas, which is within the functional's error, so it is taken as level with them, which narrows the chemical potentials' range or fixes them.", "At a charge of 0 the defect can capture an electron from the conduction-band bottom, which frees 2.59 eV. The atoms then move, by 4.3 amu^½ Å in mass-weighted distance, and give 0.66 eV to phonons, so the emission peaks at 1.93 eV. Of that relaxation, 0.21 eV is the correction for the cell's size, mostly for the ions' polarisation beyond it. The motion and its forces are only those within the cell. By the forces that set off that motion, the phonons' mean energy is 43 meV, and so the Huang–Rhys factor is 15. That makes the band 0.40 eV wide at half its height in the cold, and 0.48 eV at 300 K. The two states' parabolas cross 1.4 eV up, which is the classical barrier to capture without light. Any error in HSE06's gap passes into these energies. Stiff modes rule the phonons' mean energy, so the Huang–Rhys factor is a lower bound. In our tests in GaN, this method's emission peaks were 0.15 to 0.9 eV too low.", "These numbers aren't settled, and are only for information. Counted from the valence-band top, the runs put the level (+1/0) at 0.53 eV.", "With the Fermi level less than 1.44 eV below the conduction-band bottom its energy is below zero, so it would form until it had pushed the Fermi level back.", "The charge 0 is stable by only 0.19 eV, which is within this method's error, so it may not be stable at all. This Be has no valence electron left to give once the defect's charge is −1, so at +1 the further holes are on the host's atoms. Only the nearest neighbours are listed, so longer bonds may be left out. HSE06 often makes so wide a gap too narrow, by a few tenths of an eV or, in the widest, by over 2 eV, so levels may lie further from one edge or both than is given, and one just inside the true gap may be missed. The edges' error also passes into the formation energies of charged states, and of those with a shallow or localised carrier."]}, "run_times": {"this_property": ["Our DFT code, r²SCAN single point (24 atoms, 3×3×3 k-mesh): 10 s on 4 vCPUs (Intel Xeon).", "Our DFT code, HSE06 single point with band energies (24 atoms, 3×3×3 k-mesh, bands at 2 k-points): 94 s on 16 vCPUs (Intel Xeon).", "Our DFT code, r²SCAN single point with band energies (24 atoms, 54 k-points, bands at 4 k-points): 15 s on 4 vCPUs (Intel Xeon).", "Our DFT code, r²SCAN DFPT Γ-point phonons, permittivity and Born charges with their ground state (24 atoms, 32 k-points, further k-points of its own for the field's response): 1.8 min on 16 vCPUs (Intel Xeon).", "pydefect, finite-size charge corrections, 16 runs: 2 to 5 s each on 4 vCPUs (AMD EPYC), summing to 50 s.", "Its runs, timed or not, include those on the perfect crystal, and any on an element, but not those behind its hull of competing phases."]}}